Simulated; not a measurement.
{"formula": "YMnIrGe2", "space_group": "I-4m2", "property": "Mössbauer parameters", "of": {"nucleus": "193Ir"}, "method": {"name": "r²SCAN", "program": "dft", "known_error": "These runs use the DFT code's usual PAW data, as the ground state did."}, "notes": ["The hyperfine field rests on the calculated magnetic order, leaves out its orbital and dipolar parts, which can be as large, and isn't given as a value. It has hardly been tested at this nucleus, and may be several times off.", "Spin–orbit coupling is left out, which can move the gradients at and beside Ir. In our tests it moved some heavy elements' by next to nothing, and Bi's in Bi₂Se₃ by over half.", "The gradients are those of the magnetic state, whose order, uneven filling of the orbitals or slight distortion can give a site a gradient or an asymmetry that the structure's symmetry forbids.", "The remaining notes are on the crystal's structure and ground state.", "r²SCAN can give a metal moments that are too large, or that the real one lacks, and can choose the wrong order."], "caution": "The crystal's structure or ground state is in some doubt; see the notes after the results.", "values": {"sites": {"Ir": {"isomer_shift_mm_per_s": -0.42, "quadrupole_splitting_mm_per_s": 0.69, "Vzz_1e21_V_per_m2": 4.48, "asymmetry": 0.12, "Vzz_axis": "along c", "contact_hyperfine_field_T": null}}}, "structure": {"cell": {"a": 4.023, "c": 10.803}, "sites": [["Y", "2a", 0, 0, 0], ["Mn", "2c", 0, 0.5, 0.25], ["Ir", "2d", 0, 0.5, 0.75], ["Ge", "4e", 0, 0, 0.3855]], "relaxed_in": "r²SCAN", "starting_structure": "a calculated one from the Alexandria database"}, "ground_state": {"method": "r²SCAN", "program": "dft", "energy_above_hull_meV_per_atom": 0, "magnetic_order": "antiferromagnetic"}, "notes_on_the_results": {"notes": ["The parameters are for atoms at rest. Velocities are for the γ ray of 73 keV. The splitting has the sign of eQVzz, for the ground level's tabulated quadrupole moment Q of +751 mb (Stone, IAEA, INDC(NDS)-0833, 2021).", "At Ir the calculation gives a contact hyperfine field of size 14.6 T.", "By Löwdin's projections in the DFT code, Ir's d orbitals hold 8.15 electrons, and dxy + dx²−y² − (dxz + dyz)/2 − dz² is +0.07, with z along the axis of Vzz. These counts move charge from anions to cations, so they compare only between sites with like neighbours, and to about 0.03 electron. A positive imbalance makes Vzz more positive, but uneven p orbitals, which aren't counted, often outweigh it.", "The isomer shift is against Ir metal, from the density at the nucleus by a straight line that is fitted to the measured shifts of 7 sites. So few sites make the known error itself unsure, and five of them are complex ions, which we calculated in salts of our own choice.", "The remaining notes are on the crystal's structure and ground state.", "In its magnetic order, a distortion shifts atoms by up to 0.01 Å, which is averaged out in the structure that is given."]}, "run_times": {"this_property": ["r²SCAN single point with electric field gradients (10 atoms, 2,160 k-points, spin-polarised): 3.3 min on 16 vCPUs (Intel Xeon).", "r²SCAN single point with electric field gradients on a coarser k-mesh as a check (10 atoms, 1,152 k-points, spin-polarised): 2.5 min on 16 vCPUs (Intel Xeon).", "r²SCAN single point (10 atoms, 540 k-points, spin-polarised): 52 s on 16 vCPUs (AMD EPYC).", "Together these used 1.8 vCPU-hours."]}}